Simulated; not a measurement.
{"formula": "Eu3S4", "space_group": "I-43d", "property": "a lanthanide's 4f levels, the gap with them, and whether a valence holds", "method": {"name": "r²SCAN+U on the 4f shell, starting from the crystal as relaxed in r²SCAN", "program": "our DFT code", "settings": {"U": 5, "valence": 3}, "run_in": "r²SCAN+U, with Eu³⁺ and U = 5 eV", "in_general": "The crystal is recalculated, unmoved, with U on the 4f electrons, their spins usually parallel, without spin–orbit coupling or multiplets. Gaps are mostly too narrow: at U = 5 eV, EuO gets 0.3 eV in its measured cell, against 0.9 measured (Steeneken, arXiv:1203.6771), and less if relaxed without U. Trivalent ions' 4f levels lie too low against anions' states (empty ones by 1.5–2.5 eV in four oxides), widening Ce³⁺'s gaps. Our DFT code or VASP gives the states and their weights on the 4f shell, and our own scripts steer the shell to its valence and read the levels from those weights.", "caveats": ["The ground state's runs didn't search the filling of the open d or f shell, so a state of lower energy, perhaps with a gap, may have been missed."]}, "structure": {"cell": {"a": 8.576}, "sites": [["Eu", "12a", 0.375, 0, 0.25], ["S", "16c", 0.0724, 0.0724, 0.0724]], "relaxed_in": "r²SCAN", "starting_structure": "a measured one from the Crystallography Open Database"}, "values": {"band_gap_with_the_4f_electrons_by_r²SCAN+U_in_eV": null, "position_of_the_highest_filled_4f_level_by_r²SCAN+U_in_eV": null, "position_of_the_lowest_empty_4f_level_by_r²SCAN+U_in_eV": null, "whether_the_4f_shell_keeps_its_valence_in_r²SCAN+U": false}, "notes_on_the_results": {"notes": ["4f levels: our DFT code calculated the crystal again in r²SCAN+U, with U − J = 5 eV on Eu's 4f electrons, which are in the valence, without spin–orbit coupling and without moving an atom. It started Eu as Eu³⁺, 4f⁶, with all 4f spins parallel.", "The shell doesn't keep that count: it gains electrons. It ends with 6.54 electrons an atom, and no levels or gap are given for this valence. That need not happen in the real crystal, since this method binds 4f electrons too strongly, and does the same in Sm metal, which is trivalent.", "Warning: what follows is for the state that it ended in, and doesn't count as a result. The highest filled 4f level is centred 1.1 eV below the Fermi level, and the lowest empty one 4.7 eV above the Fermi level. Band gap with the 4f electrons: none."]}, "run_times": {"this_calculation": ["Our DFT code, r²SCAN+U ground state, after a search of 4f occupations in PBEsol+U (14 atoms, 4×4×4 k-mesh, spin-polarised): 9.6 min on 16 vCPUs (AMD EPYC)."]}}